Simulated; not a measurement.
{"step": "MoF5* + H* → MoF4* + HF*", "face": "Mo(110)", "about": "Part of a network of reactions for the thermal atomic layer deposition of Mo on itself. The slab was cut from the crystal at rev-vdW-DF2's lattice (a = 3.149 Å), and is 6.7 Å thick, with its lowest 50% of atoms held. In rev-vdW-DF2's tests of this slab with Cl, CO and an adatom, a finer k-mesh than the energies' moved an energy of adsorption by up to 0.03 eV (1.5%), a wider cell (where the site was the same) by 0.02 eV (0.8%), and more held layers by 0.02 eV (0.9%), where the percentages are of those energies' mean size. ", "method": "Plane-wave PAW DFT in our DFT code. rev-vdW-DF2 made the structures and vibrations, from starts that learned potentials proposed, and r²SCAN+rVV10, optB88-vdW and RPBE are single points on those structures. optB88-vdW is close kin to rev-vdW-DF2, so their agreement shows little, and RPBE has no dispersion, so it binds large fragments too weakly. A star marks what is adsorbed. Each fragment is alone in its cell on a clean face, where a film that grows is crowded and rough. Energies are electronic, with no zero-point energy unless they say so. The slab is Mo64, with its lowest 32 atoms held, in a cell of 1.12 nm² by 25 Å, with a dipole correction. Its k-mesh is 2×2 shifted for structures and 3×3 for energies, which are extrapolated from a Gaussian smearing of 0.2 eV. Each energy had a search for lower electronic states. rev-vdW-DF2's also tested for a magnet, and the other methods have spin only where it found one. Reactants and products are each at their lowest found, and apart, from runs that aren't among those timed here. For a metal complex that any cycle doses, a whole silane, H2, O2, O3 and N2O, that is only among the forms in which it lands from the gas.", "search": "The learned potential PET-MAD began 36 scans and 80 guesses with the bonds half made, and refined the lowest. Another learned potential climbed from 32 copies of the lowest tops.", "known_errors": ["Against 9 binding energies of H, O and small molecules on Ru, Rh and Ir, derived from measurements, the mean absolute error was 0.33 eV (29% of the mean size) in rev-vdW-DF2, 0.49 (43%) in r²SCAN+rVV10, 0.33 (29%) in optB88-vdW and 0.29 (25%) in RPBE. In rev-vdW-DF2, all of them were too strong. RPBE's error is mostly that of NH₃ and two alkanes, which it binds too weakly or not at all. In rev-vdW-DF2, 7 differences between them of over 0.2 eV (0.61 on average) were 25% off, and 100% had the right sign. So rev-vdW-DF2 missed our pass mark (0.2 eV and 25%, with differences under 50% off and 85% right in sign). Trends between faces are barely tested. No measured case had a halogen, a precursor or a large ligand, or was on Mo or a compound.", "In all 26 whole reactions that were checked against tabulated enthalpies (of metal halides, carbonyls and RuO₄), all four methods put the way from the gaseous precursor to the film too far uphill, by a mean 1.6 to 1.9 eV a molecule (47% to 57% of the mean size). Their spread doesn't show this error, and how it's shared among the steps is unknown.", "A random 162 steps were searched again on PET-MAD alone, about three times as hard and from another seed. In rev-vdW-DF2 its top was over 0.1 eV lower (about 14% of a typical barrier) in 24, and that much higher in 11. Only 10 of the lower ones were converged saddles that lead to the products, and those were at most 0.5 eV lower.", "As a test of the program alone, VASP made r²SCAN+rVV10 single points on the same structures for 1099 steps of smaller fragments without spin. Its barriers differed from our DFT code's by a mean 0.004 eV (0.6% of their mean size), and by at most 0.03."], "outcome": "Its barrier is unknown, which doesn't show that the step is slow. DFT converged no saddle on the lowest proposed path, and gave no sound estimate of its top.", "reaction_energy_eV": {"rev-vdW-DF2": 1.04, "r²SCAN+rVV10": 1.27, "optB88-vdW": 1.09, "RPBE": 1.02, "range": "0.25 eV, 23% of their mean size (0.23 eV without RPBE)", "signs": "agree"}, "run_times": ["a search for a fragment's poses with the learned potential PET-MAD (70 atoms): 391 s on 16 vCPUs (AMD EPYC).", "a search for a step's saddles with the learned potential PET-MAD (71 atoms): 2,507 s on 16 vCPUs (AMD EPYC).", "rev-vdW-DF2 search for a saddle and its ends in our DFT code, with the learned potential PET-MAD choosing the steps (71 atoms): 9,609 s on 16 vCPUs (AMD EPYC).", "rev-vdW-DF2 relaxation of a slab in our DFT code (64 atoms): 29 s on 16 vCPUs (AMD EPYC).", "rev-vdW-DF2 single point on a slab in our DFT code, with a search for lower electronic states, 2 runs (64 atoms): 20 to 281 s each on 16 vCPUs (AMD EPYC).", "r²SCAN+rVV10 single point on a slab in our DFT code, with a search for lower electronic states (64 atoms): 166 s on 16 vCPUs (AMD EPYC).", "optB88-vdW single point on a slab in our DFT code, with a search for lower electronic states (64 atoms): 41 s on 16 vCPUs (AMD EPYC).", "RPBE single point on a slab in our DFT code, with a search for lower electronic states (64 atoms): 45 s on 16 vCPUs (AMD EPYC).", "searches for saddles and their ends with a learned potential, and not DFT (71 atoms): 28 s on one shared H100.", "rev-vdW-DF2 relaxation of a held top in our DFT code, with the learned potential PET-MAD choosing the steps (71 atoms): 498 s on 16 vCPUs (AMD EPYC)."]}